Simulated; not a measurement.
{"formula": "Na5WO4N", "space_group": "Cmc2_1", "property": "surface energy and band edges", "of": {"face": "(1 0 0)", "termination": "2 Na, with 2 O at 0.51 Å beneath it as cut"}, "method": {"name": "r²SCAN on a slab, with HSE06 for the band edges that are marked so", "program": "dft", "known_error": "In our tests on ten faces, ionisation energies were on average 0.4 eV off in HSE06 and 0.8 in r²SCAN, and up to 1.1 and 1.7 too low (MgO), and seven faces' affinities 0.3 and 0.4 eV off on average, and up to 0.9 and 1.2; the surface energy is untested."}, "notes": ["The band edges are the crystal's own, and leave out the face's states in the gap.", "The cut breaks 26.3 Na–O (2.26 to 2.50 Å) bonds per nm², for the two new faces together.", "The slab is bare and stoichiometric. A learned potential (PET-OMat) chose its cut and starting positions, from which r²SCAN relaxed it, with its middle held. A reconstruction may have been missed.", "The values leave out spin–orbit coupling.", "The remaining notes are on the crystal's structure and ground state.", "In a wide-gap oxide of Ti, V, Nb, Ta, Mo or W, the gap in r²SCAN is typically 0 to 15% below the measured edge of absorption, by our tests."], "caution": "Some of these results are doubtful; see the notes after them.", "values": {"surface_energy_J_per_m2": 0.75, "ionisation_energy_eV": 3.55, "electron_affinity_eV": -0.17, "ionisation_energy_hse06_eV": 4.22, "electron_affinity_hse06_eV": -0.45, "filled_surface_states_above_valence_top_eV": 0.12, "tensile_surface_stress_averaged_over_directions_N_per_m": 0.0, "outer_atoms_move_out_from_slab_middle_A": {"Na": {"least": -0.44, "greatest": 0.04}}}, "structure": {"cell": {"a": 9.808, "b": 5.758, "c": 10.557}, "sites": [["Na", "4a", 0, 0.0878, 0], ["Na", "8b", 0.1848, 0.1511, 0.2308], ["Na", "8b", 0.1919, 0.4816, 0.4799], ["W", "4a", 0, 0.2906, 0.7156], ["O", "8b", 0.1354, 0.2221, 0.8459], ["O", "8b", 0.1366, 0.1691, 0.6012], ["N", "4a", 0, 0.4057, 0.1859]], "relaxed_in": "r²SCAN", "starting_structure": "a calculated one from the Materials Project", "slab": {"atoms": 110, "thickness_A": 24.5, "surface_cell": {"a": 5.76, "b": 10.56, "gamma": 90.0}}}, "ground_state": {"method": "r²SCAN", "program": "dft", "energy_above_hull_meV_per_atom": 0, "magnetic_order": "none"}, "notes_on_the_results": {"notes": ["Those differ slightly, which adds to the error of any difference between the runs, and can by itself fail a check.", "The slab's lowest empty level lies 0.8 eV below the crystal's conduction band. It isn't counted as a state of the face, since it is bound by under 0.7 eV, if at all, and so probably spreads into the vacuum."]}, "run_times": {"this_property": ["The learned potential PET-OMat, first guess at the structure, which DFT may not use (22 atoms): 8 s on 4 vCPUs (Intel Xeon).", "The learned potential PET-OMat, screening and relaxations of candidate slabs, 4 runs (at most 128 atoms): from 99 s (1 face) to 9.1 min (13 faces) on 16 vCPUs, summing to 16 min.", "r²SCAN relaxation in a fixed cell, 6 runs (6 k-points, cell with vacuum): from 34 s (66 atoms, 6 steps) to 74 s (110 atoms, 5 steps) on 16 vCPUs, summing to 5.0 min.", "r²SCAN single point, 15 runs: from 16 s (66 atoms, 6 k-points, cell with vacuum) to 8.6 min (110 atoms, 50 k-points, cell with vacuum) on 16 vCPUs, summing to 27 min.", "r²SCAN single point, 4 runs (22 atoms): from 10 s to 22 s (both of those: 48 k-points) on 4 vCPUs (AMD EPYC), summing to 67 s.", "r²SCAN single point with band energies, 3 runs (110 atoms, 8 k-points, bands at 18 k-points, cell with vacuum): 1.8 to 2.0 min each on 16 vCPUs (AMD EPYC), summing to 5.6 min.", "r²SCAN single point with band energies, 2 runs (22 atoms, bands at 1 k-point): 9 s (24 k-points) and 12 s (32 k-points) on 4 vCPUs (AMD EPYC).", "HSE06 single point with band energies (22 atoms, 24 k-points, bands at 2 k-points): 25 s on 16 vCPUs (AMD EPYC).", "HSE06 single point, 3 runs (66 atoms, 6 k-points, cell with vacuum): 1.8 to 2.1 min each on 16 vCPUs (AMD EPYC), summing to 5.9 min.", "r²SCAN single point, 2 runs (44 atoms, cell with vacuum): 55 s (16 k-points) and 3.6 min (100 k-points) on 16 vCPUs (AMD EPYC).", "Together these used 17 vCPU-hours.", "These runs were for 6 cuts of its faces together."]}}